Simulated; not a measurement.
{"formula": "Nb2Pd3Cu", "space_group": "P4/mmm", "property": "orbital make-up of the electronic states", "method": {"name": "r²SCAN, with Löwdin's projections of the states", "program": "our DFT code", "known_error": "In our tests on 61 crystals, our DFT code and VASP agreed within 0.05 eV on a centre and 1 point on a share nine times in ten, but another choice of orbitals often changes a share by 10 to 60% of itself, and typically moves a centre by 0.1 eV, or by 0.3 for an early metal's d and 0.7 for a metal's p."}, "notes": ["Our DFT code projects the states on free atoms' orbitals, made orthogonal by Löwdin's method, and our own script averages over energy, so counts and shares are approximate.", "A shell's centre is the mean energy of the middle 80% of its filled states, over all its element's atoms, and its marks are the means around their 10% and 90% points. Its count includes its share of the bonds, so a formally empty shell has one too.", "Energies are from the Fermi level, and states are counted down to −12 eV, or −17 for Nb 4d. A shell may have gaps between its marks, so its centre is a mean and needn't be a level. Weight in a distant band can pull a mark far out, and the centre too.", "Densities of states are of both spins, and are converged to about 5%, except beside narrow peaks and in dips. Those at the Fermi level are averaged over about 0.1 eV, so beside a steep edge they take in its tail.", "The rest of the states lies in shells that aren't named, such as most elements' outer s, or in no orbital, as between the atoms. Most metals' empty p shells aren't projected on, so their neighbours' counts and shares take in part of that weight."], "structure": {"cell": {"a": 2.823, "c": 11.423}, "sites": [["Nb", "2g", 0, 0, 0.1781], ["Pd", "1c", 0.5, 0.5, 0], ["Pd", "2h", 0.5, 0.5, 0.3501], ["Cu", "1b", 0, 0, 0.5]], "relaxed_in": "r²SCAN", "starting_structure": "a calculated one from the Alexandria database"}, "values": {"filled_shells": {"Nb 4d": {"electrons_per_atom": 4.2, "centre_eV": -2.27, "lower_mark_eV": -4.9, "upper_mark_eV": -0.4}, "Pd 4d": {"electrons_per_atom": 9.2, "centre_eV": -3.45, "lower_mark_eV": -5.0, "upper_mark_eV": -1.4}, "Cu 3d": {"electrons_per_atom": 9.8, "centre_eV": -2.18, "lower_mark_eV": -4.0, "upper_mark_eV": -1.1}}, "states_at_the_fermi_level_per_eV_per_atom": 0.74, "mean_states_per_eV_per_atom_in_ranges_from_the_fermi_level": {"−1.5 to 0 eV": 1.16, "−0.3 to 0 eV": 0.82, "0 to 0.3 eV": 0.57, "0 to 1.5 eV": 0.6}, "shares_at_the_fermi_level_percent": {"Nb 4d": 55, "Pd 4d": 24, "Cu 3d": 5, "the rest": 16}, "states_at_the_fermi_level_per_eV_per_atom_of_its_element": {"Nb 4d": 1.23, "Pd 4d": 0.36, "Cu 3d": 0.21}}, "ground_state": {"method": "r²SCAN", "program": "our DFT code", "energy_above_hull_meV_per_atom": 69, "magnetic_order": "none"}, "notes_on_the_results": {"notes": ["Within 1.5 eV of the Fermi level the density of states, per eV and atom and averaged over about 0.1 eV, is highest (1.77) at −1.20 eV. Within 1.5 eV of the Fermi level it is lowest (0.48) at +0.85 eV."]}, "run_times": {"this_property": ["Our DFT code, r²SCAN single point with density of states (6 atoms, 507 k-points, 3,174-point k-mesh for the density of states): 38 s on 4 vCPUs (AMD EPYC)."]}}